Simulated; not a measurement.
{"formula": "C17H16N2", "space_group": "I4_1", "property": "band gap", "method": {"name": "HSE06, without phonons or spin–orbit coupling, but for the values that name the coupling", "program": "dft", "known_error": "In our tests on crystals of molecules or rare-gas atoms, HSE06's gap was 2 to 4.6 eV narrower than our G₀W₀'s and 3.8 narrower than one measured band gap, though 0.3 above one edge of absorption."}, "notes": ["Coordinates of k are in the reciprocal axes of the conventional cell."], "values": {"band_gap_eV": 4.25, "gap_type": "direct", "valence_top_at": "zone-boundary point k = (0, 0, 1)", "conduction_bottom_at": "zone-boundary point k = (0, 0, 1)", "least_direct_gap_eV": 4.25, "band_gap_with_spin_orbit_eV": 4.25}, "structure": {"cell": {"a": 10.194, "c": 13.411}, "sites": [["C", "4a", 0, 0, 0], ["C", "8b", 0.0052, 0.6595, 0.4913], ["C", "8b", 0.0054, 0.1712, 0.6536], ["C", "8b", 0.0059, 0.5731, 0.404], ["C", "8b", 0.0119, 0.1235, 0.936], ["C", "8b", 0.08, 0.8547, 0.575], ["C", "8b", 0.0807, 0.366, 0.5703], ["C", "8b", 0.0853, 0.7707, 0.4938], ["C", "8b", 0.0863, 0.2808, 0.651], ["H", "8b", 0.009, 0.1056, 0.7171], ["H", "8b", 0.0195, 0.21, 0.9837], ["H", "8b", 0.075, 0.8665, 0.8893], ["H", "8b", 0.0503, 0.1462, 0.3173], ["H", "8b", 0.0997, 0.1181, 0.8896], ["H", "8b", 0.0585, 0.6412, 0.8264], ["H", "8b", 0.151, 0.7903, 0.432], ["H", "8b", 0.1539, 0.3007, 0.7117], ["N", "8b", 0.0109, 0.6154, 0.3137]], "relaxed_in": "r²SCAN+rVV10", "starting_structure": "a measured one from the Crystallography Open Database"}, "ground_state": {"method": "r²SCAN+rVV10", "program": "dft", "energy_above_hull_meV_per_atom": 173, "band_gap_eV": 3.41, "magnetic_order": "none"}, "notes_on_the_results": {"notes": ["Spin–orbit coupling doesn't change the gap in r²SCAN on this structure, and so is taken not to change HSE06's.", "The remaining notes are on the crystal's structure and ground state.", "Its volume ends 11% smaller than in the measured structure from which it began. The calculation leaves out thermal and zero-point expansion."]}, "run_times": {"this_property": ["HSE06 single point with band energies (70 atoms, 2×2×2 k-mesh, bands at 1 k-point): 27 s on 16 vCPUs (Intel Xeon).", "r²SCAN single point, 2 runs (70 atoms): 9 s (16 k-points) and 19 s (4×4×4 k-mesh) on 16 vCPUs (Intel Xeon).", "r²SCAN single point with band energies, 2 runs (70 atoms, 16 k-points): 26 s (bands at 25 k-points) and 29 s (bands at 39 k-points) on 16 vCPUs (Intel Xeon).", "r²SCAN+SOC single point with band energies (70 atoms, 16 k-points, with a search for the band edges over many further k-points): 1.9 min on 16 vCPUs (Intel Xeon).", "Together these used 60 vCPU-minutes.", "Of these, the runs added for a study of the band edges with spin–orbit coupling (methods run: r²SCAN, r²SCAN+SOC) used 53 vCPU-minutes.", "A calculation may also rest on runs that weren't added for it."]}}